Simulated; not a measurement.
{"formula": "C14H11N3O2", "space_group": "P-1", "property": "orbital make-up of the electronic states", "method": {"name": "r²SCAN+rVV10, with Löwdin's projections of the states", "program": "our DFT code", "known_error": "In our tests on 61 crystals, our DFT code and VASP agreed within 0.05 eV on a centre and 1 point on a share nine times in ten, but another choice of orbitals often changes a share by 10 to 60% of itself, and typically moves a centre by 0.1 eV, or by 0.3 for an early metal's d and 0.7 for a metal's p."}, "notes": ["Our DFT code projects the states on free atoms' orbitals, made orthogonal by Löwdin's method, and our own script averages over energy, so counts and shares are approximate.", "A shell's centre is the mean energy of the middle 80% of its filled states, over all its element's atoms, and its marks are the means around their 10% and 90% points. Its count includes its share of the bonds, so a formally empty shell has one too.", "What a shell has below the lowest energy that is counted, as in the 2s bands of N, O and F, is left out, so its count can be short.", "Energies are from the valence-band top, and states are counted down to −12 eV. A shell may have gaps between its marks, so its centre is a mean and needn't be a level. Weight in a distant band can pull a mark far out, and the centre too.", "The shares of the highest filled and the lowest empty state are means over any states that are degenerate with them. Those within 0.3 eV can differ, since a flatter band nearby can outweigh that state.", "The rest of the states lies in shells that aren't named, such as most elements' outer s, or in no orbital, as between the atoms.", "The remaining notes are on the crystal's structure and ground state.", "In a crystal of molecules, the gap in r²SCAN+rVV10 was typically 35 to 45% narrower than by G₀W₀ in our tests."], "structure": {"cell": {"a": 7.716, "b": 8.264, "c": 9.827, "alpha": 84.89, "beta": 82.41, "gamma": 71.36}, "sites": [["C", "2i", 0.0231, 0.3999, 0.1739], ["C", "2i", 0.0515, 0.2881, 0.0694], ["C", "2i", 0.0904, 0.7687, 0.9576], ["C", "2i", 0.0998, 0.7669, 0.3945], ["C", "2i", 0.1177, 0.9195, 0.3322], ["C", "2i", 0.1472, 0.5427, 0.7489], ["C", "2i", 0.2514, 0.6201, 0.3774], ["C", "2i", 0.2609, 0.708, 0.8817], ["C", "2i", 0.282, 0.9263, 0.255], ["C", "2i", 0.2928, 0.5945, 0.777], ["C", "2i", 0.4148, 0.6295, 0.2984], ["C", "2i", 0.4341, 0.781, 0.2365], ["C", "2i", 0.4399, 0.3646, 0.3805], ["C", "2i", 0.4755, 0.82, 0.5875], ["H", "2i", 0.0262, 0.2402, 0.5451], ["H", "2i", 0.0031, 0.0365, 0.3434], ["H", "2i", 0.0734, 0.8552, 0.0385], ["H", "2i", 0.135, 0.4417, 0.1966], ["H", "2i", 0.1849, 0.2443, 0.0102], ["H", "2i", 0.1681, 0.4618, 0.6631], ["H", "2i", 0.291, 0.047, 0.2073], ["H", "2i", 0.3392, 0.8468, 0.5539], ["H", "2i", 0.4626, 0.8982, 0.6746], ["H", "2i", 0.4353, 0.142, 0.4953], ["H", "2i", 0.4403, 0.2125, 0.8243], ["O", "2i", 0.3679, 0.9206, 0.9357], ["O", "2i", 0.4396, 0.336, 0.0777], ["N", "2i", 0.2726, 0.4539, 0.4275], ["N", "2i", 0.4073, 0.7683, 0.9152], ["N", "2i", 0.4662, 0.5365, 0.6985]], "relaxed_in": "r²SCAN+rVV10", "starting_structure": "a measured one from the Crystallography Open Database"}, "values": {"filled_shells": {"C 2p": {"electrons_per_atom": 2.8, "centre_eV": -4.76, "lower_mark_eV": -9.3, "upper_mark_eV": -0.9}, "H 1s": {"electrons_per_atom": 0.7, "centre_eV": -5.44, "lower_mark_eV": -9.3, "upper_mark_eV": -3.2}, "O 2p": {"electrons_per_atom": 4.3, "centre_eV": -4.01, "lower_mark_eV": -8.7, "upper_mark_eV": -1.6}, "N 2p": {"electrons_per_atom": 2.9, "centre_eV": -5.37, "lower_mark_eV": -9.9, "upper_mark_eV": -0.7}}, "shares_within_0.3_eV_of_the_valence_band_top_percent": {"C 2p": 77, "N 2p": 21, "H 1s": 1, "O 2p": 1, "the rest": 1}, "shares_within_0.3_eV_of_the_conduction_band_bottom_percent": {"O 2p": 46, "N 2p": 30, "C 2p": 20, "the rest": 3}, "shares_of_the_highest_filled_state_percent": {"C 2p": 87, "N 2p": 9, "H 1s": 2, "O 2p": 1, "the rest": 1}, "shares_of_the_lowest_empty_state_percent": {"O 2p": 45, "N 2p": 29, "C 2p": 22, "the rest": 3}}, "ground_state": {"method": "r²SCAN+rVV10", "program": "our DFT code", "energy_above_hull_meV_per_atom": 316, "magnetic_order": "none"}, "run_times": {"this_property": ["Our DFT code, r²SCAN+rVV10 single point with density of states (60 atoms, 48 k-points, 336-point k-mesh for the density of states): 2.1 min on 16 vCPUs (AMD EPYC)."]}}